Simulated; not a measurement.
{"formula": "Ca3Cu7Ga2", "space_group": "R-3m", "property": "electric field gradients and quadrupole couplings", "method": {"name": "r²SCAN", "program": "dft", "known_error": "In our tests on 74 crystals, 83 quadrupole couplings of various elements lay typically 10% from the measured ones, and within 25% four times in five, though small ones can be far off."}, "notes": ["The gradients are for atoms at rest. Vzz is the tensor's principal value of largest size. A coupling is the size of eQVzz/h, for the isotope's tabulated quadrupole moment Q (Stone, IAEA, INDC(NDS)-0833, 2021). A site's number counts its element's sites in the structure's order."], "caution": "Some of these results are doubtful; see the notes after them.", "values": {"sites": {"Ca1": {"Vzz_1e21_V_per_m2": 1.49, "asymmetry": 0.0, "isotope": "43Ca", "quadrupole_coupling_size_MHz": 1.47, "highest_NQR_line_MHz": 0.316}, "Ca2": {"Vzz_1e21_V_per_m2": null}, "Cu1": {"Vzz_1e21_V_per_m2": -5.09, "asymmetry": 0.0, "Vzz_axis": "along c", "isotope": "63Cu", "quadrupole_coupling_size_MHz": 27.1, "highest_NQR_line_MHz": 13.5}, "Cu2": {"Vzz_1e21_V_per_m2": -2.56, "asymmetry": 0.68, "Vzz_axis": "at 30° to its shortest bond (to Ga)", "isotope": "63Cu", "quadrupole_coupling_size_MHz": 13.6, "highest_NQR_line_MHz": 7.3}, "Ga": {"Vzz_1e21_V_per_m2": -5.16, "asymmetry": 0.0, "isotope": "69Ga", "quadrupole_coupling_size_MHz": 21.3, "highest_NQR_line_MHz": 10.7}}}, "structure": {"cell": {"a": 5.259, "c": 24.736}, "sites": [["Ca", "3a", 0, 0, 0], ["Ca", "6c", 0, 0, 0.1426], ["Cu", "3b", 0, 0, 0.5], ["Cu", "18h", 0.1636, 0.8364, 0.415], ["Ga", "6c", 0, 0, 0.331]], "relaxed_in": "r²SCAN", "starting_structure": "a calculated one from the Alexandria database"}, "ground_state": {"method": "r²SCAN", "program": "dft", "energy_above_hull_meV_per_atom": 65, "magnetic_order": "none"}, "notes_on_the_results": {"notes": ["In 10²¹ V/m², Vzz comes out as −0.08 (asymmetry 0.00) at Ca2. That isn't given as a value, since it changes much with the k-points.", "By Löwdin's projections, Cu1's d orbitals hold 9.75 electrons, and dxy + dx²−y² − (dxz + dyz)/2 − dz² is +0.02, with z along the axis of Vzz; Cu2's d orbitals hold 9.74 electrons, and dxy + dx²−y² − (dxz + dyz)/2 − dz² is +0.02, with z along the axis of Vzz. These counts move charge from anions to cations, so they compare only between sites with like neighbours, and to about 0.03 electron. A positive imbalance makes Vzz more positive, but uneven p orbitals, which aren't counted, often outweigh it.", "At Ca1 and Ga, a coarser mesh of k-points may change the gradient by up to a quarter, or by 0.04 × 10²¹ V/m² where it is small."]}, "run_times": {"this_property": ["r²SCAN single point with electric field gradients (12 atoms, 1,323 k-points): 32 s on 16 vCPUs (Intel Xeon).", "r²SCAN single point with electric field gradients (12 atoms, 500 k-points): 63 s on 4 vCPUs (Intel Xeon).", "r²SCAN single point (12 atoms, 500 k-points): 85 s on 4 vCPUs (Intel Xeon).", "Together these used 18 vCPU-minutes."]}}